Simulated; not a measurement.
{"formula": "Rb3Ce3CrSe8", "space_group": "R-3m", "property": "electric field gradients and quadrupole couplings", "method": {"name": "r²SCAN+rVV10", "program": "dft", "known_error": "In our tests on 74 crystals, none a known magnet or with a U, 83 quadrupole couplings lay typically 10% from the measured ones, but small ones can be far off, and in four salts with nearly degenerate d orbitals Fe's Mössbauer splittings were mostly 1.6 to 3 times too large."}, "notes": ["The gradients are for atoms at rest. Vzz is the tensor's principal value of largest size. A coupling is the size of eQVzz/h, for the isotope's tabulated quadrupole moment Q (Stone, IAEA, INDC(NDS)-0833, 2021). A site's number counts its element's sites in the structure's order.", "Spin–orbit coupling is left out, which can move the gradients at and beside Ce. In our tests it moved some heavy elements' by next to nothing, and Bi's in Bi₂Se₃ by over half.", "The gradients are those of the magnetic state, whose order, uneven filling of the orbitals or slight distortion can give a site a gradient or an asymmetry that the structure's symmetry forbids. Where it makes a site's atoms differ, the largest is given. An NQR line leaves out the hyperfine field of that order, which would split it.", "The remaining notes are on the crystal's structure and ground state.", "r²SCAN leaves the 4f electron of trivalent Ce at the Fermi level, which can make an insulator a metal. A partly filled 4f shell has several states in r²SCAN, and a calculation can end in one that is up to 0.1 eV per atom above the lowest.", "Without a U, r²SCAN+rVV10 can turn an insulating sulfide or selenide with moments into a metal, as r²SCAN did GaV₄S₈ in our tests, though most such metals had no gap in HSE06 either.", "r²SCAN+rVV10 can give a metal moments that are too large, or that the real one lacks, and can choose the wrong order."], "caution": "Some of these results are doubtful; see the notes after them.", "structure": {"cell": {"a": 8.366, "c": 24.113}, "sites": [["Rb", "9d", 0.5, 0, 0.5], ["Ce", "9e", 0.5, 0, 0], ["Cr", "3a", 0, 0, 0], ["Se", "6c", 0, 0, 0.2654], ["Se", "18h", 0.1519, 0.8481, 0.0614]], "relaxed_in": "r²SCAN+rVV10", "starting_structure": "a calculated one from the Alexandria database"}, "values": {"sites": {"Rb": {"Vzz_1e21_V_per_m2": -5.8, "asymmetry": 0.12, "Vzz_axis": "along c", "isotope": "87Rb", "quadrupole_coupling_size_MHz": 18.7, "highest_NQR_line_MHz": 9.39}, "Ce": {"Vzz_1e21_V_per_m2": null}, "Cr": {"Vzz_1e21_V_per_m2": -0.95, "asymmetry": 0.0, "isotope": "53Cr", "quadrupole_coupling_size_MHz": 3.43, "highest_NQR_line_MHz": 1.71}, "Se1": {"Vzz_1e21_V_per_m2": 2.37, "asymmetry": 0.0}, "Se2": {"Vzz_1e21_V_per_m2": 12.6, "asymmetry": 0.15}}}, "ground_state": {"method": "r²SCAN+rVV10", "program": "dft", "energy_above_hull_meV_per_atom": 72, "magnetic_order": "ferromagnetic", "kind_of_order_is_decided_in_this_method": false}, "notes_on_the_results": {"notes": ["In 10²¹ V/m², Vzz comes out as +6.42 (asymmetry 0.79) at Ce. That isn't given as a value, since the f shell may be partly filled, and this calculation can't be relied on for which of its orbitals are filled.", "Among the atoms of Rb, Vzz lies along 3 different directions.", "At Cr, Se1 and Se2, a coarser mesh of k-points may change the gradient by up to a quarter, or by 0.04 × 10²¹ V/m² where it is small.", "The remaining notes are on the crystal's structure and ground state.", "The magnetic order is undecided, since the lowest states are too close to rank with confidence.", "The ground state's Fermi level lies less than 0.1 eV above a gap of about 0.8 eV, with 2 electrons between them for every 15 atoms, and less than 0.1 eV below a gap of about 0.6 eV, with 1 hole between them for every 15 atoms."]}, "run_times": {"this_property": ["r²SCAN+rVV10 single point with electric field gradients, 2 runs (15 atoms, spin-polarised): 75 s (200 k-points) and 4.0 min (432 k-points) on 16 vCPUs."]}}